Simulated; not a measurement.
{"formula": "Sr6P3O2", "space_group": "I4/mmm", "property": "relaxed structure and formation energy", "method": {"name": "r²SCAN+rVV10", "program": "dft", "known_error": "On compounds with a large volume per atom in our tests, it missed measured formation enthalpies by 0.06 eV per atom and volumes by 1.7% on average. Its competing phases and elements may have used any of our builds. Put on one zero, their energies agreed within 0.13 meV per atom in nine of ten, but about one magnetic run in fifty ended in another state."}, "notes": ["A learned potential took the relaxation's first steps, and DFT finished it. No distortion of lower symmetry was looked for, except any that an order of spins or orbitals brings, so the crystal may be unstable against one.", "The hull is built from a list of measured and predicted phases of these elements, in the same method. Most of those were relaxed by a learned potential and then loosely by DFT, which in a few left the potential's cell as it was.", "The states at the Fermi level are averaged over about 0.1 eV.", "A label such as Sr1 counts that element's sites, in the structure's order.", "The formation energy is relative to fcc Sr (ferromagnetic in r²SCAN+rVV10, unlike the real metal; the moments lower that metal by about 8 meV per Sr atom), black P (measured enthalpies usually start from red P or else from white P, which lies higher) and O₂ molecules.", "Our list of phases has no other structure of this formula, so none was compared."], "structure": {"cell": {"a": 4.835, "c": 24.2}, "sites": [["Sr", "4e", 0, 0, 0.3006], ["Sr", "8g", 0, 0.5, 0.0826], ["P", "2a", 0, 0, 0], ["P", "4e", 0, 0, 0.1728], ["O", "4e", 0, 0, 0.3988]], "relaxed_in": "r²SCAN+rVV10", "before_relaxation": {"source": "a calculated one from the Alexandria database", "space_group": "I4/mmm", "cell": {"a": 4.887, "c": 24.331}, "sites": [["Sr", "4e", 0, 0, 0.3002], ["Sr", "8g", 0, 0.5, 0.0826], ["P", "2a", 0, 0, 0], ["P", "4e", 0, 0, 0.1726], ["O", "4e", 0, 0, 0.3986]]}}, "values": {"formation_energy_eV_per_atom": -1.846, "energy_above_hull_meV_per_atom": 92, "cohesive_energy_eV_per_atom": 4.39, "band_gap_eV": 0.0, "states_at_fermi_level_per_eV_per_atom": 0.51, "unenhanced_sommerfeld_coefficient_mJ_per_K2_per_mol_of_atoms": 1.2, "density_g_per_cm3": 3.82, "volume_Å3_per_atom": 25.71, "magnetic_order": "none", "dimensions_of_bonding": 3, "is_polar": false, "nearest_neighbours_Å": {"Sr–O": 2.38, "Sr–P": 3.09}, "neighbours": {"Sr1": "1 O at 2.38 Å and 5 P (1 at 3.09 and 4 at 3.48 Å) [SrOP₅ octahedron, uneven bonds, angles 79 to 101°]", "Sr2": "2 O at 2.46 Å (159° apart) and 4 P (2 at 3.14 and 2 at 3.26 Å) [SrO₂P₄ octahedron, angles 82 to 101°]", "P1": "8 Sr at 3.14 Å", "P2": "9 Sr (1 at 3.09, 4 at 3.26 and 4 at 3.48 Å)", "O": "5 Sr (1 at 2.38 and 4 at 2.46 Å)"}, "shortest_distances_of_other_pairs_Å": {"Sr–Sr": 3.42}, "lowest_mixture_of_other_formulas": [{"formula": "Sr5P4", "space_group": "Cmce", "share_of_atoms": 0.409, "formation_energy_eV_per_atom": -1.302, "structure_is_by_analogy": true}, {"formula": "Sr4P2O", "space_group": "I4/mmm", "share_of_atoms": 0.318, "formation_energy_eV_per_atom": -1.809, "structure_is_from": "the Materials Project"}, {"formula": "SrO", "space_group": "Fm-3m", "share_of_atoms": 0.273, "formation_energy_eV_per_atom": -3.043, "structure_is_from": "the Materials Project"}], "energy_above_that_mixture_meV_per_atom": 92}, "notes_on_the_results": {"notes": ["Through its 5 P and 1 O, Sr1 shares faces with 4 Sr, edges with 8 Sr, and corners with 16 Sr (Sr–P–Sr 130 to 159°). Through its 4 P and 2 O, Sr2 shares faces with 6 Sr, edges with 3 Sr, and corners with 14 Sr (Sr–O/P–Sr 114 to 180°).", "No lower state came from starting with parallel or opposed spins. The first, coarse run had moments, which died in the relaxation."]}, "run_times": {"relaxation_and_ground_state": ["The learned potential PET-MAD, first guess at the structure, which DFT may not use (11 atoms): 10 s on 4 vCPUs (AMD EPYC).", "r²SCAN+rVV10 single point, 4 runs (11 atoms): from 9 s (200 k-points, light settings) to 17 s (324 k-points) on 4 vCPUs (AMD EPYC), summing to 52 s.", "r²SCAN+rVV10 single point, 7 runs (spin-polarised, light settings): from 6 s (11 atoms, 243 k-points) to 17 s (22 atoms, 100 k-points) on 16 vCPUs (AMD EPYC), summing to 79 s.", "r²SCAN+rVV10 relaxation, 2 runs (11 atoms, 128 k-points, spin-polarised, 7 steps): 14 to 19 s each on 16 vCPUs (AMD EPYC).", "r²SCAN+rVV10 single point with band energies (11 atoms, 243 k-points, bands at 87 k-points): 9 s on 16 vCPUs (AMD EPYC).", "Together these used 36 vCPU-minutes."]}}